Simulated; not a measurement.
{"formula": "Na2S", "space_group": "Fm-3m", "property": "effective masses", "method": {"name": "r²SCAN without spin–orbit coupling or phonons, as the bare bands' conductivity masses, averaged over each edge's carriers at 300 K", "program": "The DFT code and BoltzTraP2 26.3.1", "known_error": "In our tests against HSE06 with spin–orbit coupling, r²SCAN's mean masses were 8% off for the electrons of 12 semiconductors and 13% off for the holes of nine, which were mostly too light."}, "notes": ["The distance to the next band is the least at one k-point, among the states within 0.1 eV of the edge.", "Spin–orbit coupling splits a degenerate valence top, and in our tests on nine cubic crystals made the holes' density-of-states mass 1.8 times lighter.", "The remaining notes are on the crystal's structure and ground state.", "The gap in r²SCAN is typically 20 to 30% too narrow, by our tests."], "caution": "The crystal's structure or ground state is in some doubt; see the notes after the results.", "structure": {"cell": {"a": 6.509}, "sites": [["Na", "8c", 0.25, 0.25, 0.25], ["S", "4a", 0, 0, 0]], "relaxed_in": "r²SCAN", "starting_structure": "a measured one from the Crystallography Open Database"}, "values": {"electron_mass_mₑ": 0.32, "electron_density_of_states_mass_mₑ": 0.32, "effective_density_of_conduction_states_at_300_K_per_cm3": 4.4e+18, "conduction_bottom_at": "Γ", "distance_to_the_next_conduction_band_eV": "over 5", "hole_mass_mₑ": 2.9, "hole_density_of_states_mass_mₑ": 12, "effective_density_of_valence_states_at_300_K_per_cm3": 1e+21, "valence_top_at": "Γ", "distance_to_the_next_valence_band_eV": 0.0}, "ground_state": {"method": "r²SCAN", "program": "dft", "energy_above_hull_meV_per_atom": 0, "magnetic_order": "none"}, "notes_on_the_results": {"notes": ["Electrons, whose edge lies at Γ: 0.32 mₑ in all directions. Their density-of-states mass, with all bands and valleys, is 0.32 mₑ. At the edge's own wavevector, the next band lies 5.35 eV higher. Among the states within 0.1 eV of the edge, that vertical distance falls to about 5.19 eV.", "Three bands meet at the valence top.", "The remaining notes are on the crystal's structure and ground state.", "Learned potentials relaxed some other structures of this formula and put them higher, and DFT didn't calculate them, so one may still be lower."]}, "run_times": {"this_property": ["r²SCAN single point with band energies, 7 runs (3 atoms, 5×5×5 k-mesh): from 4 s (bands at 35 k-points) to 7 s (bands at 320 k-points) on 4 vCPUs (AMD EPYC), summing to 35 s.", "BoltzTraP2, band interpolation and Boltzmann transport (3 atoms, 4 bands, 407 irreducible k-points): 24 s on 4 vCPUs (Intel Xeon).", "Together these used 3.9 vCPU-minutes."]}}